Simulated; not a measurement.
{"formula": "Na2Sc2TiSe6", "space_group": "C2/m", "property": "relaxed structure and formation energy", "method": {"name": "r²SCAN", "program": "dft", "known_error": "On compounds other than oxides and halides in our tests, it missed measured formation enthalpies by 0.06 eV per atom and volumes by 1.6% on average. Its competing phases and elements may have used any of our builds. Put on one zero, their energies agreed within 0.13 meV per atom in nine of ten, but about one magnetic run in fifty ended in another state."}, "notes": ["A learned potential took the relaxation's first steps, and DFT finished it. No distortion of lower symmetry was looked for, except any that an order of spins or orbitals brings, so the crystal may be unstable against one.", "The hull is built from a list of measured and predicted phases of these elements, in the same method. Most of those were relaxed by a learned potential and then loosely by DFT, which in a few left the potential's cell as it was.", "In our tests the cohesive energies of 22 transition metals missed by 0.4 eV per atom on average, and a compound carries its elements' errors in proportion.", "A label such as Se1 counts that element's sites, in the structure's order.", "Our list of phases has no other structure of this formula, so none was compared."], "values": {"formation_energy_eV_per_atom": -1.668, "energy_above_hull_meV_per_atom": 26, "cohesive_energy_eV_per_atom": 4.4, "band_gap_eV": 0.77, "gap_is_direct": false, "least_direct_gap_eV": 0.97, "density_g_per_cm3": 4.13, "volume_Å3_per_atom": 24.05, "magnetic_order": "none", "dimensions_of_bonding": 3, "is_polar": false, "nearest_neighbours_Å": {"Ti–Se": 2.59, "Sc–Se": 2.7, "Na–Se": 2.96}, "neighbours": {"Na": "6 Se (4 at 2.96 and 2 at 3.01 Å) [NaSe₆ octahedron, angles 77 to 101°]", "Sc": "6 Se at 2.70 Å [ScSe₆ octahedron, angles 85 to 93°]", "Ti": "6 Se at 2.59 Å [TiSe₆ octahedron]", "Se1": "1 Ti at 2.59 Å, 2 Sc at 2.70 Å and 2 Na at 2.96 Å", "Se2": "1 Ti at 2.59 Å, 2 Sc at 2.70 Å and 2 Na at 2.96 and 3.01 Å"}, "shortest_distances_of_other_pairs_Å": {"Na–Na": 3.79, "Sc–Ti": 3.8, "Sc–Sc": 3.81}, "lowest_mixture_of_other_formulas": [{"formula": "NaScSe2", "space_group": "R-3m", "share_of_atoms": 0.727, "formation_energy_eV_per_atom": -1.843, "structure_is_by_analogy": true}, {"formula": "TiSe2", "space_group": "P-3m1", "share_of_atoms": 0.273, "formation_energy_eV_per_atom": -1.297, "structure_is_from": "the Materials Project"}], "energy_above_that_mixture_meV_per_atom": 26}, "structure": {"cell": {"a": 6.63, "b": 11.413, "c": 7.344, "beta": 107.79}, "sites": [["Na", "4g", 0, 0.1697, 0], ["Sc", "4h", 0, 0.3326, 0.5], ["Ti", "2c", 0, 0, 0.5], ["Se", "4i", 0.2477, 0, 0.287], ["Se", "8j", 0.2339, 0.1596, 0.7148]], "relaxed_in": "r²SCAN", "before_relaxation": {"source": "a calculated one from the Alexandria database", "space_group": "C2/m", "cell": {"a": 6.638, "b": 11.428, "c": 7.453, "beta": 107.63}, "sites": [["Na", "4g", 0, 0.1698, 0], ["Sc", "4h", 0, 0.3324, 0.5], ["Ti", "2c", 0, 0, 0.5], ["Se", "4i", 0.2481, 0, 0.2883], ["Se", "8j", 0.234, 0.1595, 0.7137]]}}, "notes_on_the_results": {"notes": ["Through its 6 Se, Na shares edges with 3 Na, 4 Sc and 2 Ti, and corners with 4 Sc and 2 Ti. Through its 6 Se, Sc shares edges with 4 Na, 3 Sc and 3 Ti, and corners with 4 Na. Through its 6 Se, Ti shares edges with 4 Na and 6 Sc, and corners with 4 Na.", "The formation energy is relative to bcc Na, hcp Sc (ferromagnetic in r²SCAN, unlike the real metal; the moments lower that metal by about 40 meV per Sc atom), ω-Ti (lower in r²SCAN than its usual form) and trigonal Se.", "No moments survive from a start with parallel spins.", "The band gap is indirect, from Γ to the zone-boundary point k = (0.5, 0.5, −0.5). The least direct gap lies at Γ. Here k is in the reciprocal axes of the conventional cell.", "At its size, the gap in r²SCAN is typically 20 to 40% too narrow, by our tests, and can be under half the real one."]}, "run_times": {"relaxation_and_ground_state": ["The learned potential PET-MAD, first guess at the structure, which DFT may not use (11 atoms): 12 s on 4 vCPUs (AMD EPYC).", "r²SCAN single point, 3 runs (11 atoms): from 27 s (32 k-points, spin-polarised) to 43 s (192 k-points) on 4 vCPUs (Intel Xeon), summing to 1.8 min.", "r²SCAN relaxation (11 atoms, 84 k-points, 4 steps): 15 s on 16 vCPUs (Intel Xeon).", "r²SCAN single point with band energies (11 atoms, 100 k-points, bands at 150 k-points): 24 s on 16 vCPUs (Intel Xeon).", "r²SCAN single point with band energies (11 atoms, 100 k-points, bands at 18 k-points): 30 s on 4 vCPUs (Intel Xeon).", "Together these used 20 vCPU-minutes."]}}